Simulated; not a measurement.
{"formula": "YMnRuSi2", "space_group": "I-4m2", "property": "surface energy and work function", "of": {"face": "(0 0 1)", "termination": "half a plane of Y, with Si at 1.23 Å beneath it as cut"}, "method": {"name": "r²SCAN on a slab", "program": "dft", "known_error": "In our r²SCAN tests on four faces of Fe and Ni, work functions were 0.25 to 1.0 eV too low, and Fe's mean surface energy matched measurement; other magnets' are untested."}, "notes": ["The slab was started in the crystal's magnetic order, and no other was tried at the face.", "The surface stress is rough: in our test on one face of a metal, it went from 0.8 to 1.9 N/m with the mesh and the thickness.", "The moments are sizes, for each element's outermost atoms, however deep those lie. Each is within a sphere whose radius is about 0.4 of its atom's shortest bond, so a change in that bond at the face changes the value by that alone.", "The cut leaves half of one plane on each side, and a face that ends in a whole plane can have very different values.", "The cut breaks 25.3 Y–Si (3.07 Å), 12.6 Y–Mn (3.25 Å), 12.6 Y–Ru (3.25 Å) and 6.3 Si–Si (2.46 Å) bonds per nm², for the two new faces together.", "The slab is bare and stoichiometric. A learned potential (PET-OMat) chose its cut and starting positions, from which r²SCAN relaxed it. A reconstruction may have been missed, and no other thickness was tried.", "The remaining notes are on the crystal's structure and ground state.", "r²SCAN can give a metal moments that are too large, or that the real one lacks, and can choose the wrong order."], "structure": {"cell": {"a": 3.979, "c": 10.292}, "sites": [["Y", "2a", 0, 0, 0], ["Mn", "2c", 0, 0.5, 0.25], ["Ru", "2d", 0, 0.5, 0.75], ["Si", "4e", 0, 0, 0.3806]], "relaxed_in": "r²SCAN", "starting_structure": "a calculated one from the Open Quantum Materials Database", "slab": {"atoms": 20, "thickness_A": 10.3, "surface_cell": {"a": 5.63, "b": 5.63, "gamma": 90.0}}}, "values": {"surface_energy_J_per_m2": 2.0, "work_function_eV": 2.47, "tensile_surface_stress_averaged_over_directions_N_per_m": 0.2, "outer_atoms_move_out_from_slab_middle_A": {"Y": -0.38}, "moment_within_spheres_of_topmost_atoms_μB": {"Mn": 3.05}, "their_moment_within_spheres_in_the_crystal_μB": {"Mn": 2.99}}, "ground_state": {"method": "r²SCAN", "program": "dft", "energy_above_hull_meV_per_atom": 0, "magnetic_order": "ferromagnetic"}, "notes_on_the_results": {"notes": ["Another cut of this face gives 1.88 J/m², as the mean of its two sides.", "Another cut of this face gives 1.97 J/m², as the mean of its two sides."]}, "run_times": {"this_property": ["The learned potential PET-OMat, first guess at the structure, which DFT may not use (5 atoms): 11 s on 4 vCPUs (AMD EPYC).", "The learned potential PET-OMat, screening and relaxations of candidate slabs, 3 runs (at most 96 atoms): from 38 s (1 face) to 3.0 min (13 faces) on 16 vCPUs (AMD EPYC), summing to 4.5 min.", "r²SCAN relaxation in a fixed cell, 7 runs (spin-polarised, cell with vacuum): from 26 s (10 atoms, 100 k-points, 4 steps) to 6.8 min (40 atoms, 25 k-points, 6 steps) on 16 vCPUs, summing to 15 min.", "r²SCAN single point, 12 runs (spin-polarised): from 40 s (10 atoms, 196 k-points, cell with vacuum) to 6.5 min (40 atoms, 49 k-points, cell with vacuum) on 16 vCPUs, summing to 23 min.", "r²SCAN single point, 2 runs (5 atoms, spin-polarised): 1.8 min (2,548 k-points) and 4.1 min (2,450 k-points) on 4 vCPUs (Intel Xeon).", "Together these used 12 vCPU-hours.", "These runs were for 7 cuts of its faces together."]}}